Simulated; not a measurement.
{"formula": "BaY2AgAu2In3", "space_group": "Amm2", "property": "Mössbauer parameters", "of": {"nucleus": "197Au"}, "method": {"name": "r²SCAN", "program": "dft", "known_error": "Those of linear gold(I) were 11 to 38% too small, and those of square-planar gold(III) up to 1.9 mm/s off, most of all where the measured one is near zero."}, "notes": ["Spin–orbit coupling is left out, which can move the gradients at and beside Au and In. In our tests it moved some heavy elements' by next to nothing, and Bi's in Bi₂Se₃ by over half.", "The line was fitted to shifts from −1.47 to +2.45 mm/s, so one outside that range may be further off."], "values": {"sites": {"Au": {"isomer_shift_mm_per_s": null, "quadrupole_splitting_mm_per_s": 2.61, "Vzz_1e21_V_per_m2": 24.3, "asymmetry": 0.28, "Vzz_axis": "along a"}}}, "structure": {"cell": {"a": 3.944, "b": 14.13, "c": 8.046}, "sites": [["Ba", "2a", 0, 0, 0], ["Y", "4d", 0, 0.2026, 0.3788], ["Ag", "2a", 0, 0, 0.5844], ["Au", "4e", 0.5, 0.1804, 0.0834], ["In", "2b", 0.5, 0, 0.3418], ["In", "4e", 0.5, 0.1326, 0.7101]], "relaxed_in": "r²SCAN", "starting_structure": "a calculated one from the Open Quantum Materials Database"}, "ground_state": {"method": "r²SCAN", "program": "dft", "energy_above_hull_meV_per_atom": 91, "magnetic_order": "none"}, "notes_on_the_results": {"notes": ["The parameters are for atoms at rest. Velocities are for the γ ray of 77.3 keV. The splitting has the sign of eQVzz, for the ground level's tabulated quadrupole moment Q of +547 mb (Stone, IAEA, INDC(NDS)-0833, 2021).", "At Au the isomer shift comes out as +5.51 mm/s.", "By Löwdin's projections in the DFT code, Au's d orbitals hold 9.60 electrons, and dxy + dx²−y² − (dxz + dyz)/2 − dz² is −0.01, with z along the axis of Vzz. These counts move charge from anions to cations, so they compare only between sites with like neighbours, and to about 0.03 electron. A positive imbalance makes Vzz more positive, but uneven p orbitals, which aren't counted, often outweigh it.", "The isomer shift is against a source in Pt, from the density at the nucleus by a straight line that is fitted to the measured shifts of 12 sites. It misses those by nearly a fifth of their range, so the shift isn't given as a value."]}, "run_times": {"this_property": ["r²SCAN single point with electric field gradients (9 atoms, 1,680 k-points): 1.9 min on 4 vCPUs (Intel Xeon).", "r²SCAN single point with electric field gradients on a coarser k-mesh as a check (9 atoms, 864 k-points): 91 s on 4 vCPUs (Intel Xeon).", "r²SCAN single point (9 atoms, 396 k-points): 55 s on 4 vCPUs (Intel Xeon).", "Together these used 18 vCPU-minutes."]}}